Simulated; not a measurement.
{"formula": "SiCl3F", "space_group": "Pnma", "property": "band gap", "method": {"name": "HSE06, without phonons or spin–orbit coupling, but for the values that name the coupling", "program": "dft", "known_error": "In our tests on crystals of molecules or rare-gas atoms, HSE06's gap was 2 to 4.6 eV narrower than our G₀W₀'s and 3.8 narrower than one measured band gap, though 0.3 above one edge of absorption."}, "notes": ["HSE06's band edges were sought on its k-mesh, at points where the ground state's bands lie at or near their edges, and where its own levels pointed to a narrower gap. So a place that symmetry doesn't fix is usually taken from those bands, and is only rough.", "Coordinates of k are in the reciprocal axes of the conventional cell."], "caution": "The crystal's structure or ground state is in some doubt; see the notes after the results.", "values": {"band_gap_eV": 7.32, "gap_type": "indirect", "valence_top_at": "near k = (0, 0, 0.4)", "conduction_bottom_at": "Γ", "least_direct_gap_eV": 7.36, "least_direct_gap_at": "Γ", "band_gap_with_spin_orbit_eV": 7.32}, "structure": {"cell": {"a": 9.08, "b": 9.224, "c": 6.234}, "sites": [["Si", "4c", 0.0571, 0.25, 0.0998], ["Cl", "4c", 0.1695, 0.25, 0.8218], ["Cl", "8d", 0.1013, 0.0696, 0.2701], ["F", "4c", 0.3873, 0.25, 0.4525]], "relaxed_in": "r²SCAN+rVV10", "starting_structure": "a calculated one, made by putting other elements into a structure from the Materials Project or the Crystallography Open Database and relaxing it with the learned potential PET-OMat"}, "ground_state": {"method": "r²SCAN+rVV10", "program": "dft", "energy_above_hull_meV_per_atom": 17, "band_gap_eV": 6.46, "magnetic_order": "none"}, "notes_on_the_results": {"notes": ["Spin–orbit coupling doesn't change the gap in r²SCAN on this structure, and so is taken not to change HSE06's.", "The remaining notes are on the crystal's structure and ground state.", "The crystal's relaxation moved far from the starting structure."]}, "run_times": {"this_property": ["HSE06 single point with band energies (20 atoms, 12 k-points, bands at 7 k-points): 23 s on 16 vCPUs (Intel Xeon).", "r²SCAN single point, 2 runs (20 atoms): 9 s (16 k-points) and 15 s (72 k-points) on 4 vCPUs (Intel Xeon).", "r²SCAN single point with band energies (20 atoms, 16 k-points, bands at 57 k-points): 14 s on 16 vCPUs (Intel Xeon).", "r²SCAN single point with band energies (20 atoms, 16 k-points, bands at 16 k-points): 14 s on 4 vCPUs (Intel Xeon).", "r²SCAN+SOC single point with band energies (20 atoms, 16 k-points, with a search for the band edges over many further k-points): 22 s on 16 vCPUs (Intel Xeon).", "Together these used 18 vCPU-minutes.", "Of these, the runs added for a study of the band edges with spin–orbit coupling (methods run: r²SCAN, r²SCAN+SOC) used 12 vCPU-minutes.", "A calculation may also rest on runs that weren't added for it."]}}